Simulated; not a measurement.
{"material": "amorphous Ge₁₂Te₅₁Se₃₇", "family": "selector and phase-change alloys", "design": {"base": "Te", "second": "Se", "second_percent": 37, "third": "Ge", "third_percent": 12, "fourth": null, "fourth_percent": 0}, "nominal_atomic_percent": {"Ge": 12.0, "Se": 37.0, "Te": 51.0}, "method": "One cell of this glass, which learned potentials quenched from the melt and DFT then relaxed. One cell's values scatter about the glass's. The melts were cooled under a load, which was chosen to bring six trial glasses near their measured densities. So fast a quench leaves more disorder than a real glass has, and the composition may really crystallise or unmix. VASP then calculated the cells in r²SCAN+rVV10 at one k-point, without spin. A cell counts as relaxed if no force is over 0.15 eV/Å. A learned potential proposes how the ions follow a strain or a field, and directions in which it slides are pinned. That can leave one cell's modulus a fifth too high. The moduli are Voigt's averages, an upper bound. Neighbours are counted within 0.4 Å of the sum of their covalent radii but not across four-membered rings, and their means are over the atoms. The mean bond length averages each kind of bond's median. The formation energy is from the elements' crystals and molecules, whose runs had their own cutoff and k-meshes, with no correction. The electrons' responses are plain r²SCAN's. The spectrum is of independent electrons on a finer mesh, with the empty bands raised by HSE06's shift. Tauc's line is fitted where α is 100,000 to 400,000 per cm. The index is at 1550 nm, from that spectrum alone. The index leaves out the defects' absorption, below the Tauc gap or under 0.25 eV in r²SCAN. A nearly gapless cell's index can be a fifth from the others'.", "check_against_measurements": {"summary": "Against measurements on chalcogenide films and glasses, this method's mean error, and its root-mean-square error in a change, were: density 3% low and 4% (32 cases, and 1 with no value); Young's modulus 14% low and 20% (32 cases); index 7% high and 11% (18 cases); dielectric constant κ 4% high and 24% (8 cases, and 2 with no value); Tauc gap 22% low and 29% (27 cases). Over amorphous materials of all sorts, they were 1% high and 2% for 50 bond lengths, and 1% high and 13% for 53 coordination numbers. Between like materials the Tauc gap did no better than predicting no change. There were too few cases to judge dielectric constant κ. No formation energy or thermal conductivity was compared.", "properties": {"density": {"bar": "met", "least_change_taken_as_resolved": "10%"}, "Young's modulus": {"bar": "missed, with an error in a change of 20%, against a bar of 13% and 44% for predicting no change", "least_change_taken_as_resolved": "22%"}, "refractive index": {"bar": "missed, with an error in a change of 11%, against a bar of 3.5% and 22% for predicting no change", "least_change_taken_as_resolved": "13%"}, "mean bond length": {"bar": "missed, with an error in a change of 2.7% among films, against a bar of 2% and 22% for predicting no change", "least_change_taken_as_resolved": "4%"}, "mean coordination number": {"bar": "missed, with an error in a change of 13% (15% among films), against a bar of 10% and 69% for predicting no change", "least_change_taken_as_resolved": "17%"}}, "failed": {"Tauc gap, between like materials": "an error in a change of 29%, against a bar of 9% and 24% for predicting no change"}}, "atoms_in_the_cell": {"Ge": 12, "Se": 37, "Te": 51}, "density_g_per_cm3": 5.117, "youngs_modulus_gpa": 19.046, "mean_coordination": 2.36, "mean_bond_length_angstrom": 2.611, "formation_energy_ev_per_atom": 0.015, "bulk_modulus_gpa": 15.012, "shear_modulus_gpa": 7.39, "failures": [], "structure_from_the_learned_potential": {"cubic_cell_side_angstrom": 14.872, "positions_angstrom": {"Ge": [[1.241, 6.554, 13.027], [0.059, 2.44, 8.761], [7.902, 9.153, 2.474], [11.803, 8.66, 2.775], [13.127, 6.292, 0.328], [12.423, 11.502, 0.888], [1.372, 6.845, 5.12], [4.139, 4.767, 14.806], [13.146, 5.588, 3.969], [14.358, 13.935, 0.54], [3.118, 4.29, 6.91], [0.957, 8.854, 7.905]], "Se": [[11.96, 5.013, 1.965], [3.323, 5.483, 12.637], [0.455, 14.727, 13.389], [14.605, 0.043, 8.243], [0.573, 5.386, 3.448], [6.567, 8.15, 4.212], [3.835, 4.936, 9.045], [0.232, 5.123, 14.659], [0.837, 10.15, 12.204], [12.984, 3.565, 9.424], [0.287, 6.328, 10.865], [1.319, 8.754, 14.008], [14.141, 9.963, 9.174], [12.658, 4.123, 5.733], [2.789, 13.331, 2.886], [1.375, 8.924, 3.971], [7.082, 8.896, 0.278], [11.405, 10.187, 14.135], [12.538, 7.746, 4.822], [4.507, 2.571, 6.05], [11.962, 13.794, 0.309], [11.693, 10.987, 3.121], [3.58, 6.184, 5.507], [0.878, 3.433, 6.71], [1.535, 2.437, 10.664], [6.375, 4.071, 14.237], [10.535, 6.208, 8.457], [7.795, 11.454, 3.087], [14.819, 11.64, 0.905], [13.663, 8.379, 1.3], [4.281, 6.271, 1.683], [11.711, 6.437, 13.287], [9.777, 7.712, 2.019], [9.548, 3.366, 12.335], [10.436, 3.477, 5.153], [7.928, 8.823, 8.121], [0.028, 6.844, 7.078]], "Te": [[1.494, 14.379, 6.39], [1.54, 10.584, 5.895], [10.498, 2.195, 9.142], [4.494, 11.02, 6.225], [0.19, 0.69, 2.506], [3.734, 2.173, 9.419], [14.121, 13.508, 4.71], [5.65, 13.738, 11.511], [7.654, 5.91, 4.545], [2.805, 12.847, 0.253], [5.9, 12.884, 0.282], [3.922, 10.846, 8.988], [9.206, 8.954, 12.007], [7.709, 0.94, 9.3], [10.853, 10.36, 10.379], [13.051, 11.819, 6.706], [4.431, 0.789, 13.427], [9.187, 11.714, 5.285], [9.423, 5.375, 13.897], [2.79, 2.584, 0.437], [7.292, 2.289, 4.523], [8.725, 4.352, 8.426], [1.366, 13.459, 10.442], [8.579, 12.536, 14.547], [9.841, 7.886, 6.692], [12.322, 14.579, 10.446], [9.403, 2.723, 1.253], [3.062, 8.24, 9.281], [6.82, 10.148, 11.276], [12.53, 1.803, 2.545], [6.97, 6.006, 10.781], [13.462, 1.315, 12.428], [10.794, 1.054, 6.329], [13.248, 8.061, 10.775], [9.172, 1.169, 13.766], [2.98, 11.686, 12.099], [6.094, 4.359, 2.803], [4.676, 0.105, 3.31], [8.504, 0.54, 2.685], [3.395, 2.531, 3.511], [8.405, 13.428, 11.865], [11.307, 14.499, 3.824], [6.642, 14.631, 7.055], [11.755, 12.224, 12.385], [5.384, 7.935, 12.127], [5.604, 2.905, 12.065], [4.91, 10.249, 0.386], [7.238, 11.888, 7.334], [10.88, 13.189, 7.731], [6.27, 6.816, 8.255], [3.488, 14.093, 8.785]]}}, "structure_relaxed_by_dft": {"cubic_cell_side_angstrom": 14.952, "positions_angstrom": {"Ge": [[1.175, 6.611, 13.162], [0.008, 2.5, 8.701], [7.852, 9.123, 2.639], [11.764, 8.684, 2.806], [13.082, 6.268, 0.336], [12.674, 11.536, 0.905], [1.281, 6.963, 5.222], [4.174, 4.715, 14.79], [13.214, 5.627, 3.965], [14.496, 14.064, 0.535], [3.139, 4.357, 6.88], [0.945, 8.774, 8.246]], "Se": [[11.973, 4.987, 2.007], [3.214, 5.436, 12.689], [0.39, 0.103, 13.483], [14.546, 0.117, 8.253], [0.581, 5.54, 3.474], [6.434, 7.994, 4.255], [3.899, 4.918, 9.022], [0.167, 5.162, 14.783], [0.597, 10.176, 12.278], [13.077, 3.735, 9.386], [0.196, 6.333, 10.994], [1.183, 8.833, 14.103], [14.046, 9.963, 9.253], [12.807, 4.109, 5.705], [2.917, 13.617, 2.871], [1.146, 9.131, 4.277], [7.094, 9.047, 0.397], [11.958, 10.202, 14.057], [12.546, 7.76, 4.847], [4.71, 2.744, 6.119], [12.105, 13.818, 0.375], [11.646, 11.03, 3.019], [3.527, 6.29, 5.522], [0.948, 3.377, 6.63], [1.439, 2.556, 10.633], [6.39, 4.022, 14.163], [10.808, 6.344, 8.269], [7.717, 11.38, 3.346], [0.107, 11.777, 0.983], [13.586, 8.392, 1.305], [4.535, 6.178, 1.645], [11.65, 6.401, 13.391], [9.716, 7.651, 2.202], [9.602, 3.275, 12.281], [10.585, 3.4, 5.14], [8.133, 8.881, 8.244], [0.031, 6.815, 7.234]], "Te": [[1.491, 14.508, 6.418], [1.903, 10.417, 6.344], [10.725, 2.241, 9.196], [4.905, 10.832, 6.508], [0.198, 0.728, 2.545], [3.659, 2.294, 9.424], [14.202, 13.48, 4.758], [5.499, 13.858, 11.44], [7.43, 5.685, 4.554], [2.909, 13.144, 0.28], [6.07, 13.054, 0.131], [3.925, 10.761, 9.285], [9.163, 9.061, 12.302], [7.846, 1.072, 9.249], [10.785, 10.401, 10.558], [13.101, 11.766, 6.665], [4.513, 0.806, 13.317], [9.275, 11.843, 5.426], [9.339, 5.267, 13.88], [2.854, 2.632, 0.583], [7.576, 2.121, 4.498], [9.01, 4.502, 8.406], [1.172, 13.619, 10.438], [8.673, 12.59, 14.13], [9.838, 7.939, 6.559], [12.447, 14.831, 10.463], [9.418, 2.74, 1.096], [2.92, 8.289, 9.955], [6.783, 10.114, 11.36], [12.63, 1.778, 2.559], [7.176, 5.978, 10.638], [13.371, 1.45, 12.617], [10.963, 1.042, 6.352], [13.236, 8.071, 10.891], [9.058, 1.062, 13.714], [2.66, 11.811, 12.107], [6.191, 4.199, 2.555], [4.903, 0.143, 3.445], [8.735, 0.478, 2.574], [3.672, 2.666, 3.601], [8.332, 13.868, 11.572], [11.477, 14.5, 3.859], [6.63, 14.668, 7.179], [11.766, 12.274, 12.461], [5.454, 7.813, 12.121], [5.494, 3.013, 11.911], [4.984, 10.493, 0.415], [7.364, 11.945, 7.554], [11.022, 13.193, 7.787], [6.335, 7.033, 8.247], [3.307, 14.045, 8.675]]}}, "run_times": ["melt and quench on a learned NEP in LAMMPS, and an anneal on PET-MAD-S 1.6, 6 runs (100 atoms): 850 to 1,045 s each on 4 vCPUs (AMD EPYC).", "r²SCAN+rVV10 relaxation in VASP, 6 runs (100 atoms): 892 to 3,422 s each on 16 vCPUs (AMD EPYC, Intel Xeon).", "r²SCAN response to a field in VASP, 2 runs (100 atoms): 3,042 to 6,112 s each on 16 vCPUs (AMD EPYC).", "r²SCAN+rVV10 force constants in VASP, 2 runs (100 atoms): 1,093 to 1,100 s each on 16 vCPUs (AMD EPYC).", "r²SCAN+rVV10 elastic constants in VASP, 6 runs (100 atoms): 1,254 to 2,064 s each on 16 vCPUs (AMD EPYC).", "HSE06 levels in VASP, 4 runs (100 atoms): 218 to 1,354 s each on 16 vCPUs (AMD EPYC, Intel Xeon).", "r²SCAN optical spectrum in VASP, 4 runs (100 atoms): 443 to 1,196 s each on 16 vCPUs (AMD EPYC, Intel Xeon).", "r²SCAN response to a field in VASP, with no result, 2 runs: 75 to 134 s each on 16 vCPUs (AMD EPYC, Intel Xeon)."]}